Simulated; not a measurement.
{"title": "Co-reactant's ligand exchange, on amorphous SiO₂ with 4.1 OH per nm²: first ZrCl₄ binds at O–H and loses Cl as HCl; then the grafted group loses Cl as HCl to another O–H; and in this step H₂O replaces the grafted group's Cl with OH, releasing HCl", "sort": "co-reactant's ligand exchange", "process": "Steps of this sort occur in a co-reactant's half-cycle of atomic layer deposition. These molecules and this surface are one of many combinations that were calculated for comparison, and need not be a working process.", "equation": "(O)₂ZrCl₂* + H₂O → (O)₂ZrCl(OH)* + HCl", "notation": "A star marks what is bound to the surface. The atoms before a grafted atom count the surface's hydrogens that its ligands have taken, and it may be bonded to more.", "surface": "amorphous SiO₂ with 4.1 OH per nm², carrying the product of O–H* + ZrCl₄ → O–ZrCl₃* + HCl, and then of O–H* + O–ZrCl₃* → (O)₂ZrCl₂* + HCl. Its Zr atom is bonded to two O and one OH of the face's own", "molecules": ["ZrCl₄, zirconium tetrachloride", "H₂O, water", "HCl, hydrogen chloride"], "series": [{"series": "on several surfaces: first ZrCl₄ binds at X–H and loses Cl as HCl; then the grafted group loses Cl as HCl to another X–H; and in this step H₂O replaces the grafted group's Cl with OH, releasing HCl", "what_changes": "the surface", "here": "amorphous SiO₂ with 4.1 OH per nm²"}, {"series": "on amorphous SiO₂ with 4.1 OH per nm²: first MCl₄ binds at O–H and loses Cl as HCl; then the grafted group loses Cl as HCl to another O–H; and in this step H₂O replaces the grafted group's Cl with OH, releasing HCl", "what_changes": "the central atom M", "here": "Zr"}, {"series": "on amorphous SiO₂ with 4.1 OH per nm²: first ZrL₄ binds at O–H and loses L as HL; then the grafted group loses L as HL to another O–H; and in this step H₂O replaces the grafted group's L with OH, releasing HL", "what_changes": "the ligand L", "here": "Cl"}], "method": {"slab": "The slab was cut from a glass that the learned potential PET-MAD-S 1.6 quenched from the melt, and that r²SCAN+rVV10 relaxed to zero stress. Its lower part is held, and the cut bonds there are capped with H or OH. That potential chose which silanols to condense, and annealed the top, and r²SCAN+rVV10 then chose among several forms. This is one patch of 1.5 nm² of one glass, whose sites differ from each other and from other patches'. It has strained small rings, and hollows about 5 Å deep. The first exchange was kept to silanols with another Si's within 3.2 Å, so that a second is in reach. For this record DFT relaxed all but the 34 held atoms of the slab's 102 (ZrSi₂₉H₁₀O₆₀Cl₂), in a periodic cell of 12.05 by 12.04 Å at 91° (1.45 nm²) that is 27.5 Å high. Any DFT that went into making the slab beforehand, as for its lattice constants, was done in our DFT code, another plane-wave PAW code.", "dft": "Plane-wave PAW DFT in VASP 6.6.1, with a cutoff of 500 eV, the Γ point alone, Gaussian smearing of 0.01 eV and a dipole correction. Each gas is one molecule in a box, at the same cutoff. The PAW datasets are VASP's Cl_h, H_GW, O_GW_new, Si and Zr_sv_GW, whose projectors are applied in real space on slabs. Structures were converged on r²SCAN+rVV10's own forces, to 0.03 eV/Å unless a doubt says otherwise, by our optimiser, in which a learned potential only chooses the next point. Each energy is then a single point from a fresh start, with its total moment held at a whole number. Where a closed shell on a slab had orbitals that polarise easily, or a narrow gap, a start with opposed moments was tried too, and a triplet if that won, if the gap was narrow or, in r²SCAN+rVV10, if one atom had filled and empty levels close together. A molecule with a small gap was tried at other total moments. Other methods began from r²SCAN+rVV10's moments, and on a slab kept an open shell's total. The lowest state is given, and that search can miss a lower one. The values in HSE06-D3(BJ), rev-vdW-DF2 and RPBE are such single points on r²SCAN+rVV10's structures, and not those methods' own minima or saddles. RPBE has no dispersion term, so can put a state that dispersion binds, as it does a large adsorbed molecule, far too high. Short launches in RPBE start each run, seed its spins, and print the charges of r²SCAN+rVV10's orbitals, which they then hold still. Their energies and forces, of which VASP can warn, aren't used.", "search": "Paths were searched with the potential PET-MAD (PET-MAD-S 1.6, learned from r²SCAN without spin), with D3(BJ) added. From 5 choices of reacting atoms it relaxed 211 poses with the bonds half made, tried to climb from 35 of them to saddles, and drove the bonds from 20 other starts, and found 19 paths, repeats included. The choices were of these sorts: at the grafted Zr, with the molecule's hydrogen going straight to the Cl; at the grafted Zr, with the molecule's proton passed on by an OH bonded to one Si and one Zr; at the grafted Zr, with the molecule's proton passed on by an OH bonded to one Si. A second learned potential made 155 further searches for saddles and relaxed 200 poses of the adsorbed gas. The path that is given began as the second potential's proposal. 8 of the lowest paths were then tried in DFT. The record gives one that runs downhill from the gas if there is one, and otherwise the lowest, preferring those without side reactions. Each saddle has a negative curvature in DFT, and was followed down on both sides. A lower path, or another reaction altogether, may exist. Any barrier between the gas and the path's start wasn't searched for in DFT.", "clusters": "A value “on a cluster” is the slab's in HSE06-D3(BJ), plus the named method's less HSE06-D3(BJ)'s on H8Cl2O4SiZr, which is cut from each structure around the reacting atoms, with H on its 5 cut bonds. A gas is its own cluster. Those runs are PySCF's, all-electron and scalar-relativistic (X2C), with density fitting and no counterpoise correction. The functionals are in x2c-TZVPPall with added diffuse functions, and the VV10 and rVV10 terms are evaluated on densities that were converged without them. CCSD(T) is on restricted Hartree–Fock orbitals in x2c-TZVPPall, with a frozen core, and without the empty natural orbitals that MP2 and HSE06 hardly fill. MP2 adds those orbitals and the step to x2c-QZVPPall with diffuse functions, without extrapolating. Whatever the cluster leaves out, such as most of a molecule's binding by dispersion, stays the hybrid's. As a test of the cut, the change from r²SCAN+rVV10 to HSE06-D3(BJ) in the barrier differs by 0.02 eV between cluster and slab, or 2% of that value. In six other cases, ωB97M-V's values on a cluster lay a mean 0.07 eV (6%) from its values on the whole slab in our DFT code, mostly binding more, and 0.19 eV (25%) for one adsorption.", "zero_point_terms": "They are harmonic, from the vibrations of 11 atoms at and around the reacting bonds, with all the others held. Each is for r²SCAN+rVV10's own states, and needn't suit a method whose value is between others. DFT's are from central differences of 0.03 Å, which soften the turning of an X–H, so that a free H₂'s or HF's reads up to about 200i cm⁻¹. "}, "known_errors": ["This sort of step missed our check against measurements. Against 4 measured apparent activation energies, of silanes with silica's OH and of water with Al–CH₃, with zero-point terms added, r²SCAN+rVV10 was off by 0.27 eV on average (31% of their mean size), and too low in 2. On the same structures the error was 0.26 eV (30%) in HSE06-D3(BJ), 0.28 eV (33%) in rev-vdW-DF2, 0.48 eV (56%) in RPBE. Of 5 differences over 0.3 eV between those cases, r²SCAN+rVV10 had the right sign in 3, and was off by 0.45 eV (55%) on average. One reference was measured in supercritical CO₂, and one is our slope through two measured rates. No barrier of a metal precursor, or on a nitride, was checked. As a rough test of energies, one molecule's ligand exchanges in r²SCAN+rVV10 released this share of a whole cycle's measured heat, which includes the film's condensation: 72% for Al₂O₃. These checks, and any counts of repeated searches, are from calculations in our DFT code, another code. On our DFT code's structures for 81 cases, VASP's barriers and energies differed from that code's by a mean 0.016 eV in r²SCAN+rVV10 (1.4% of their mean size), by 0.009 eV or less in HSE06-D3(BJ) and RPBE (under 1%), and by 0.031 eV in rev-vdW-DF2 (3%). In the 38 quickest of 64 cases that were repeated whole, r²SCAN+rVV10's values differed by a median 0.013 eV (1%). But three of those searches ended with another path or site, and had values up to fourfold, or 1.5 eV, apart.", "In 97 random steps of this kind, searched with one potential, a second search with twice the tries found a path more than 0.1 eV lower, or one with no barrier, in 16, where barriers averaged 0.9 eV. Three slower ones hadn't ended, and neither search can find a mechanism that wasn't among its routes.", "In our DFT code, a finer k-mesh moved barriers and reaction energies by under 0.01 eV on average (under 1%), and by 0.17 eV at most.", "Energies are electronic ones, extrapolated to no smearing, with no zero-point, thermal or entropy terms and no spin–orbit coupling. They hold for this slab and coverage, and the slab's size wasn't varied for this case."], "reacting_bonds": {"site_and_mechanism": "at the grafted Zr, with the molecule's proton passed on by an OH bonded to one Si and one Zr", "bonds_to_form": ["Zr100–O103", "H104–O98", "H99–Cl102"], "bonds_to_break": ["O103–H104", "O98–H99"], "bonds_free_to_break_or_stay": ["Zr100–Cl102"]}, "outcome": "One saddle was found on the path. The path's largest rise is from the adsorbed complex to the products apart.", "values": [{"quantity": "barrier", "definition": "The energy of the saddle less that of the adsorbed complex. The path itself starts 0.25 eV above the latter, and no barrier between those two was calculated.", "eV": {"r²SCAN+rVV10": 0.9, "CCSD(T) on a cluster": 1.07, "HSE06-D3(BJ)": 0.97, "rev-vdW-DF2": 0.87, "RPBE": 1.15, "ωB97M-V on a cluster": 1.05}, "agreement": "The slab's 3 methods with dispersion span 0.10 eV, or 11% of r²SCAN+rVV10's value.", "zero_point_term_to_add_eV": {"r²SCAN+rVV10": -0.14}}, {"quantity": "saddle's energy from the gas", "definition": "The energy of the saddle less that of the reactants apart. It's negative where the saddle lies below the gas's level.", "eV": {"r²SCAN+rVV10": -0.2, "CCSD(T) on a cluster": 0.04, "HSE06-D3(BJ)": -0.07, "rev-vdW-DF2": -0.14, "RPBE": 0.26, "ωB97M-V on a cluster": 0.0}, "agreement": "The slab's 3 methods with dispersion agree on the sign, and span 0.13 eV, or 65% of r²SCAN+rVV10's value. RPBE, without dispersion, has the opposite sign to r²SCAN+rVV10. CCSD(T) on a cluster has the opposite sign to r²SCAN+rVV10.", "zero_point_term_to_add_eV": {"r²SCAN+rVV10": -0.04}}, {"quantity": "reverse barrier", "definition": "The energy of the saddle less that of the path's end.", "eV": {"r²SCAN+rVV10": 0.0, "CCSD(T) on a cluster": 0.05, "HSE06-D3(BJ)": 0.02, "rev-vdW-DF2": 0.01, "RPBE": 0.04, "ωB97M-V on a cluster": 0.05}, "agreement": "The slab's 3 methods with dispersion span 0.02 eV.", "zero_point_term_to_add_eV": {"r²SCAN+rVV10": -0.03}}, {"quantity": "largest rise", "definition": "Each method's own largest rise from one state to a later one, between the reactants and the products, among the states that it calculated. In r²SCAN+rVV10 it's from the adsorbed complex to the products apart.", "eV": {"r²SCAN+rVV10": 1.5, "CCSD(T) on a cluster": 1.46, "HSE06-D3(BJ)": 1.46, "rev-vdW-DF2": 1.38, "RPBE": 1.17, "ωB97M-V on a cluster": 1.47}, "agreement": "The slab's 3 methods with dispersion span 0.12 eV, or 8% of r²SCAN+rVV10's value.", "zero_point_term_to_add_eV": {"r²SCAN+rVV10": -0.16}}, {"quantity": "adsorption energy", "definition": "The energy of the adsorbed complex less that of the reactants apart. It's negative where the gas binds. The value includes a change of the surface's own, in which O98–Zr100 parted. Only places near the reacting sites were searched.", "eV": {"r²SCAN+rVV10": -1.1, "CCSD(T) on a cluster": -1.02, "HSE06-D3(BJ)": -1.04, "rev-vdW-DF2": -1.01, "RPBE": -0.89, "ωB97M-V on a cluster": -1.05}, "agreement": "The slab's 3 methods with dispersion agree on the sign, and span 0.09 eV, or 8% of r²SCAN+rVV10's value. RPBE, without dispersion, has the same sign as r²SCAN+rVV10.", "zero_point_term_to_add_eV": {"r²SCAN+rVV10": 0.09}}, {"quantity": "reaction energy", "definition": "The energy of the products apart less that of the reactants apart. It's negative where the step releases energy. The surface after was relaxed from this path's end, and may not be in its lowest form.", "eV": {"r²SCAN+rVV10": 0.4, "CCSD(T) on a cluster": 0.44, "HSE06-D3(BJ)": 0.41, "rev-vdW-DF2": 0.37, "RPBE": 0.29, "ωB97M-V on a cluster": 0.42}, "agreement": "The slab's 3 methods with dispersion agree on the sign, and span 0.04 eV, or 10% of r²SCAN+rVV10's value. RPBE, without dispersion, has the same sign as r²SCAN+rVV10.", "zero_point_term_to_add_eV": {"r²SCAN+rVV10": -0.07}}, {"quantity": "reaction energy to the lowest product found", "definition": "The same equation's energy, to the lowest product of a separate search over sites and conformers, which a learned potential proposed and DFT relaxed. No path to that product was calculated. This case's series take this value. Its route or site, before it relaxed: at the grafted Zr, with the molecule's hydrogen going straight to the Cl. In it Zr100 is bonded to O103, O95, O96, O98 and Cl102; O103 is bonded to H105 and Zr100.", "eV": {"r²SCAN+rVV10": 0.27, "HSE06-D3(BJ)": 0.31, "rev-vdW-DF2": 0.24, "RPBE": 0.25}, "agreement": "The slab's 3 methods with dispersion agree on the sign, and span 0.07 eV, or 26% of r²SCAN+rVV10's value. RPBE, without dispersion, has the same sign as r²SCAN+rVV10."}, {"quantity": "reaction energy before anything leaves", "definition": "The energy of the path's end less that of the reactants apart.", "eV": {"r²SCAN+rVV10": -0.2, "CCSD(T) on a cluster": -0.01, "HSE06-D3(BJ)": -0.09, "rev-vdW-DF2": -0.15, "RPBE": 0.22, "ωB97M-V on a cluster": -0.05}, "agreement": "The slab's 3 methods with dispersion agree on the sign, and span 0.11 eV, or 55% of r²SCAN+rVV10's value. RPBE, without dispersion, has the opposite sign to r²SCAN+rVV10.", "zero_point_term_to_add_eV": {"r²SCAN+rVV10": -0.01}}, {"quantity": "desorption energy of what leaves", "definition": "The energy of the products apart less that of the path's end. It includes the surface's relaxation afterwards, and no barrier to it was searched for.", "eV": {"r²SCAN+rVV10": 0.6, "CCSD(T) on a cluster": 0.44, "HSE06-D3(BJ)": 0.5, "rev-vdW-DF2": 0.52, "RPBE": 0.07, "ωB97M-V on a cluster": 0.47}, "agreement": "The slab's 3 methods with dispersion agree on the sign, and span 0.10 eV, or 17% of r²SCAN+rVV10's value. RPBE, without dispersion, has the same sign as r²SCAN+rVV10.", "zero_point_term_to_add_eV": {"r²SCAN+rVV10": -0.06}}], "rate_constants": {"about": "log₁₀ of rates in s⁻¹ over one saddle at one site, by harmonic transition-state theory. Each takes its method's energies, and r²SCAN+rVV10's quantum vibrations of the atoms that the zero-point terms cover, with those under 50 cm⁻¹ raised to that. The spread is that of the methods with dispersion. It isn't the whole error, since tunnelling, other paths, anharmonic motion and the other atoms' entropy are left out. None is given where a barrier is too low for the theory, or from a molecule that the method binds by under 3kT. They haven't been checked against measurements, and aren't rates of growth or etching.", "tables": [{"of": "From the gas over the saddle. It's for a free site and an ideal gas at 1 Torr, and holds while adsorbed molecules mostly desorb again. None is given where they would mostly fill the site. The products lie above this saddle, so the whole step can be far slower.", "rates": [{"celsius": 200, "log10_per_second": {"r²SCAN+rVV10": null, "CCSD(T) on a cluster": 2.0, "HSE06-D3(BJ)": null, "rev-vdW-DF2": 3.9, "RPBE": -0.3, "ωB97M-V on a cluster": null}}, {"celsius": 300, "log10_per_second": {"r²SCAN+rVV10": 4.0, "CCSD(T) on a cluster": 1.9, "HSE06-D3(BJ)": 2.9, "rev-vdW-DF2": 3.5, "RPBE": 0.0, "ωB97M-V on a cluster": 2.3}, "spread_in_decades": 2.1}, {"celsius": 400, "log10_per_second": {"r²SCAN+rVV10": 3.7, "CCSD(T) on a cluster": 1.9, "HSE06-D3(BJ)": 2.7, "rev-vdW-DF2": 3.3, "RPBE": 0.2, "ωB97M-V on a cluster": 2.2}, "spread_in_decades": 1.8}]}, {"of": "From the adsorbed complex over the saddle. The molecule can desorb instead, so this doesn't rank gases by how readily they react. The products lie above this saddle, so the whole step can be far slower.", "rates": [{"celsius": 100, "log10_per_second": {"r²SCAN+rVV10": 1.6, "CCSD(T) on a cluster": -0.6, "HSE06-D3(BJ)": 0.7, "rev-vdW-DF2": 2.1, "RPBE": -1.7, "ωB97M-V on a cluster": -0.4}, "spread_in_decades": 2.7}, {"celsius": 200, "log10_per_second": {"r²SCAN+rVV10": 3.7, "CCSD(T) on a cluster": 2.0, "HSE06-D3(BJ)": 3.0, "rev-vdW-DF2": 4.1, "RPBE": 1.1, "ωB97M-V on a cluster": 2.1}, "spread_in_decades": 2.1}, {"celsius": 300, "log10_per_second": {"r²SCAN+rVV10": 5.1, "CCSD(T) on a cluster": 3.7, "HSE06-D3(BJ)": 4.5, "rev-vdW-DF2": 5.4, "RPBE": 3.0, "ωB97M-V on a cluster": 3.8}, "spread_in_decades": 1.7}, {"celsius": 400, "log10_per_second": {"r²SCAN+rVV10": 6.1, "CCSD(T) on a cluster": 4.8, "HSE06-D3(BJ)": 5.6, "rev-vdW-DF2": 6.3, "RPBE": 4.3, "ωB97M-V on a cluster": 5.0}, "spread_in_decades": 1.5}]}]}, "notes": ["HSE06-D3(BJ)'s exact exchange is on VASP's coarser grid (PRECFOCK = Fast). "], "states": {"about": "All of these are r²SCAN+rVV10's, unless a key names another method. An atom's number is its place in the cell, and a bonded neighbour is any atom within about 1.3 times the sum of the covalent radii, which at a saddle can be a mere contact. Energies count from the surface before the step, with any arriving gas far away. An imaginary wavenumber is from DFT's curvature along a direction that the optimiser's model gave, so its size is roughly a lower limit. Stiff vibrations are the harmonic ones above 1300 cm⁻¹, of the atoms around the reacting bonds alone. A slab's gap and edges are those of the whole thin slab at its k-points, surface states and underside included, so they aren't the material's own. Where a molecule has no bound empty level, its LUMO is a state of its box. The dipole is the whole cell's, and is positive where its positive end is on top. Bader's charges are from VASP's smooth valence density, in basins that critic2 found, and in tests lay up to 0.23 e from those of our DFT code (about 6% of Si's, and 10% of H's). ", "in_order": [{"state": "the surface before the step", "is": "a minimum", "lengths_Å": {"H99–Cl102": 2.38, "O98–H99": 0.97, "Zr100–Cl102": 2.48}, "stiff_vibrations_per_cm": [3654], "bonded_neighbours_Å": {"O98": "H99 0.97, Si79 1.67, Zr100 2.44", "H99": "O98 0.97", "Zr100": "O95 1.92, O96 1.95, O98 2.44, Cl101 2.33, Cl102 2.48", "Cl102": "Zr100 2.48"}, "bader_charges_e": {"O98": -1.46, "H99": 0.66, "Zr100": 2.55, "Cl102": -0.69}, "gap_eV": {"r²SCAN+rVV10": 5.55, "HSE06-D3(BJ)": 6.57}, "band_edges_from_the_vacuum_eV": {"r²SCAN+rVV10": {"highest_filled": -8.46, "lowest_empty": -2.91}, "HSE06-D3(BJ)": {"highest_filled": -9.19, "lowest_empty": -2.61}}, "dipole_e_Å": -0.78}, {"state": "the arriving gas", "is": "a molecule of H₂O", "lengths_Å": {"O103–H104": 0.96}, "stiff_vibrations_per_cm": [1629, 3778, 3882], "bonded_neighbours_Å": {"O103": "H104 0.96, H105 0.96", "H104": "O103 0.96"}, "bader_charges_e": {"O103": -1.25, "H104": 0.62}, "homo_lumo_gap_eV": {"r²SCAN+rVV10": 7.19, "HSE06-D3(BJ)": 7.95}}, {"state": "the adsorbed complex", "is": "a minimum off the path, the lowest that was found with the gas whole, which may lie at another site", "energy_eV": -1.1, "lengths_Å": {"O103–H104": 0.96, "O103–Zr100": 2.24, "H105–O94": 1.65}, "stiff_vibrations_per_cm": [1606, 3102, 3718, 3801], "bonded_neighbours_Å": {"O94": "H97 0.98, Si72 1.64", "Zr100": "O96 1.94, O95 1.96, O103 2.24, Cl102 2.38, Cl101 2.41", "O103": "H104 0.96, H105 1.00, Zr100 2.24", "H104": "O103 0.96", "H105": "O103 1.00"}, "bader_charges_e": {"O94": -1.52, "Zr100": 2.57, "O103": -1.35, "H104": 0.67, "H105": 0.72, "sum over the atoms from the gas": 0.04}, "gap_eV": {"r²SCAN+rVV10": 5.62, "HSE06-D3(BJ)": 6.59}, "dipole_e_Å": -0.57, "other_bonds_since_the_reactants": "O98–Zr100 parted"}, {"state": "the path's start", "is": "a minimum", "energy_eV": -0.85, "lengths_Å": {"Zr100–O103": 2.24, "H104–O98": 1.79, "H99–Cl102": 2.12, "O103–H104": 0.98, "O98–H99": 0.99, "Zr100–Cl102": 2.48}, "other_bonds_since_the_reactants": "O98–Zr100 parted"}, {"state": "the saddle", "is": "a saddle", "energy_eV": -0.2, "lengths_Å": {"Zr100–O103": 2.0, "H104–O98": 1.02, "H99–Cl102": 1.44, "O103–H104": 1.56, "O98–H99": 1.36, "Zr100–Cl102": 2.76}, "angles_deg": {"H104–O103–Zr100": 107, "Cl102–Zr100–O103": 82, "O103–H104–O98": 155, "H99–O98–H104": 94, "O98–H99–Cl102": 165, "Zr100–Cl102–H99": 85}, "stiff_vibrations_per_cm": [1361, 2749, 3548], "bonded_neighbours_Å": {"O98": "H104 1.02, Si79 1.64", "H99": "Cl102 1.44", "Zr100": "O95 1.94, O96 1.96, O103 2.00, Cl101 2.38, Cl102 2.76", "Cl102": "H99 1.44, Zr100 2.76", "O103": "H105 0.97, Zr100 2.00", "H104": "O98 1.02"}, "bader_charges_e": {"O98": -1.46, "H99": 0.49, "Zr100": 2.6, "Cl102": -0.55, "O103": -1.33, "H104": 0.71}, "gap_eV": {"r²SCAN+rVV10": 5.47, "HSE06-D3(BJ)": 6.48}, "dipole_e_Å": -0.93, "other_bonds_since_the_reactants": "O98–Zr100 parted"}, {"state": "the path's end", "is": "a minimum", "energy_eV": -0.2, "lengths_Å": {"Zr100–O103": 1.98, "H104–O98": 1.0, "H99–Cl102": 1.37, "O103–H104": 1.65, "O98–H99": 1.51, "Zr100–Cl102": 2.82}, "stiff_vibrations_per_cm": [1820, 3052, 3558], "bonded_neighbours_Å": {"O98": "H104 1.00, Si79 1.63", "H99": "Cl102 1.37", "Zr100": "O95 1.94, O96 1.95, O103 1.98, Cl101 2.38, Cl102 2.82", "Cl102": "H99 1.37, Zr100 2.82", "O103": "H105 0.97, Zr100 1.98", "H104": "O98 1.00"}, "bader_charges_e": {"O98": -1.48, "H99": 0.46, "Zr100": 2.6, "Cl102": -0.49, "O103": -1.33, "H104": 0.71}, "gap_eV": {"r²SCAN+rVV10": 5.57, "HSE06-D3(BJ)": 6.58}, "dipole_e_Å": -0.87, "other_bonds_since_the_reactants": "O98–Zr100 parted"}, {"state": "the surface after the step", "is": "a minimum", "lengths_Å": {"Zr100–O103": 1.94, "H104–O98": 0.97, "O103–H104": 1.76}, "stiff_vibrations_per_cm": [3484, 3537], "bonded_neighbours_Å": {"O98": "H104 0.97, Si79 1.60", "Zr100": "O95 1.92, O96 1.94, O103 1.94, Cl101 2.37", "O103": "H105 0.97, Zr100 1.94", "H104": "O98 0.97"}, "bader_charges_e": {"O98": -1.54, "Zr100": 2.58, "O103": -1.33, "H104": 0.72}, "gap_eV": {"r²SCAN+rVV10": 5.92, "HSE06-D3(BJ)": 7.05}, "band_edges_from_the_vacuum_eV": {"r²SCAN+rVV10": {"highest_filled": -8.32, "lowest_empty": -2.41}, "HSE06-D3(BJ)": {"highest_filled": -9.15, "lowest_empty": -2.09}}, "dipole_e_Å": -0.75, "other_bonds_since_the_reactants": "O98–Zr100 parted"}, {"state": "the leaving gas", "is": "a molecule of HCl", "lengths_Å": {"H99–Cl102": 1.28}, "stiff_vibrations_per_cm": [2973], "bonded_neighbours_Å": {"H99": "Cl102 1.28", "Cl102": "H99 1.28"}, "bader_charges_e": {"H99": 0.27, "Cl102": -0.27}, "homo_lumo_gap_eV": {"r²SCAN+rVV10": 7.8, "HSE06-D3(BJ)": 8.31}}]}, "structures": {"about": "Positions in Å of the reacting groups and the atoms that hold them, with the vacuum along +z. The slab is periodic in its plane, so two bonded atoms may be printed a cell apart. The minima and saddles are r²SCAN+rVV10's.", "the path's start": "Si79 11.22 6.63 14.88; O95 8.08 5.23 15.68; O96 7.70 2.52 16.23; O98 11.43 5.42 15.95; H99 11.16 5.68 16.87; Zr100 8.33 4.12 17.21; Cl101 6.56 4.18 18.78; Cl102 9.81 5.65 18.50; O103 10.31 3.15 16.89; H104 10.96 3.78 16.51; H105 10.54 2.25 16.55", "the saddle": "Si79 11.22 6.65 14.87; O95 8.13 5.26 15.73; O96 7.54 2.58 16.22; O98 11.46 5.50 16.02; H99 10.88 5.85 17.20; Zr100 8.51 4.00 17.15; Cl101 7.40 3.87 19.25; Cl102 10.00 6.00 18.34; O103 10.33 3.34 16.67; H104 11.11 4.54 16.05; H105 10.71 2.46 16.51", "the path's end": "Si79 11.22 6.64 14.87; O95 8.15 5.27 15.74; O96 7.49 2.58 16.22; O98 11.47 5.49 16.01; H99 10.84 5.90 17.33; Zr100 8.47 3.99 17.15; Cl101 7.37 3.92 19.27; Cl102 9.97 6.03 18.39; O103 10.29 3.31 16.75; H104 11.10 4.56 16.05; H105 10.68 2.44 16.58"}, "run_times": ["search for the lowest product with the learned potential PET-MAD and D3(BJ), 3 runs (104 to 106 atoms): 272 to 690 s each on 16 vCPUs (AMD EPYC, Intel Xeon).", "first guesses at the step's saddles with the learned potential PET-MAD and D3(BJ), 3 runs (104 to 106 atoms): 259 to 831 s each on 16 vCPUs (AMD EPYC, Intel Xeon).", "relaxations with a learned potential, and not DFT, 4 runs (102 to 105 atoms): 17 to 75 s each on one shared H100.", "checks of the proposed structures with the learned potential PET-MAD and D3(BJ), 4 runs (104 to 106 atoms): 33 to 767 s each on 8 vCPUs (AMD EPYC, Intel Xeon).", "search for the step's paths with the learned potential PET-MAD and D3(BJ) (105 atoms): 5,235 s on 16 vCPUs (AMD EPYC).", "searches for saddles and their ends with a learned potential, and not DFT, 3 runs (105 atoms): 12 to 168 s each on one shared H100.", "single points of a molecule or a capped cluster in HSE06-D3(BJ), ωB97M-V, r²SCAN+rVV10, in a triple-zeta basis, in PySCF, 7 runs (2 to 16 atoms): 8 to 153 s each on 8 vCPUs (AMD EPYC, Intel Xeon).", "CCSD(T) of a molecule or a capped cluster in a triple-zeta basis, with MP2 in a quadruple-zeta one, in PySCF, 5 runs (13 to 16 atoms): 327 to 1,015 s each on 16 vCPUs (AMD EPYC, Intel Xeon).", "CCSD(T) of a molecule or a capped cluster in a triple-zeta basis, with MP2 in a quadruple-zeta one, in PySCF, 2 runs (2 to 3 atoms): 7 to 9 s each on 8 vCPUs (AMD EPYC)."]}